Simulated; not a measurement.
{"formula": "CoRhZnGe", "space_group": "F-43m", "property": "relaxed structure and formation energy", "method": {"name": "r²SCAN", "program": "dft", "known_error": "On magnetic metals in our tests, it missed measured formation enthalpies by 0.08 eV per atom and volumes by 2% on average. Its competing phases and elements may have used any of our builds. Put on one zero, their energies agreed within 0.13 meV per atom in nine of ten, but about one magnetic run in fifty ended in another state."}, "notes": ["A learned potential took the relaxation's first steps, and DFT finished it. No distortion of lower symmetry was looked for, except any that an order of spins or orbitals brings, so the crystal may be unstable against one.", "The hull is built from a list of measured and predicted phases of these elements, in the same method. Most of those were relaxed by a learned potential and then loosely by DFT, which in a few left the potential's cell as it was.", "In our tests the cohesive energies of 22 transition metals missed by 0.4 eV per atom on average, and a compound carries its elements' errors in proportion.", "The states at the Fermi level are averaged over about 0.1 eV.", "Our list of phases has no other structure of this formula, so none was compared.", "r²SCAN puts the magnetic metals Cr, Fe and Co too low in energy beside many of their compounds, so one that has been made can seem unstable, most of all where that element is among its competing phases. In our tests, the formation energies of CoSb, Co₂P, Zr₂Co, HfCo₂, FeGe, FeSi and Cr₃Si lay about 0.1 to 0.2 eV per atom above measured ones, but those of Pt's alloys with Cr or Fe (CrPt₃, FePt, FePt₃ and Fe₃Pt) lay about as far below.", "r²SCAN can give a metal moments that are too large, or that the real one lacks, and can choose the wrong order."], "structure": {"cell": {"a": 5.879}, "sites": [["Co", "4a", 0, 0, 0], ["Rh", "4b", 0.5, 0.5, 0.5], ["Zn", "4c", 0.25, 0.25, 0.25], ["Ge", "4d", 0.75, 0.75, 0.75]], "relaxed_in": "r²SCAN", "before_relaxation": {"source": "a calculated one from the Open Quantum Materials Database", "space_group": "F-43m", "cell": {"a": 5.924}, "sites": [["Co", "4a", 0, 0, 0], ["Rh", "4b", 0.5, 0.5, 0.5], ["Zn", "4c", 0.25, 0.25, 0.25], ["Ge", "4d", 0.75, 0.75, 0.75]]}}, "values": {"formation_energy_eV_per_atom": -0.265, "energy_above_hull_meV_per_atom": 74, "cohesive_energy_eV_per_atom": 4.14, "band_gap_eV": 0.0, "states_at_fermi_level_per_eV_per_atom": 0.27, "unenhanced_sommerfeld_coefficient_mJ_per_K2_per_mol_of_atoms": 0.65, "density_g_per_cm3": 9.8, "volume_Å3_per_atom": 12.7, "magnetic_order": "antiferromagnetic", "kind_of_order_is_decided_in_this_method": true, "net_moment_μB_per_formula_unit": 0.0, "dimensions_of_bonding": 3, "is_polar": false, "nearest_neighbours_Å": {"Co–Ge": 2.55, "Co–Zn": 2.55, "Rh–Zn": 2.55}, "neighbours": {"Co": "4 Zn at 2.55 Å, 4 Ge at 2.55 Å and 6 Rh at 2.94 Å", "Rh": "4 Zn at 2.55 Å, 4 Ge at 2.55 Å and 6 Co at 2.94 Å", "Zn": "4 Rh at 2.55 Å, 4 Co at 2.55 Å and 6 Ge at 2.94 Å", "Ge": "4 Co at 2.55 Å, 4 Rh at 2.55 Å and 6 Zn at 2.94 Å"}, "lowest_mixture_of_other_formulas": [{"formula": "Rh3Zn2Ge", "space_group": "P-3m1", "share_of_atoms": 0.429, "formation_energy_eV_per_atom": -0.575, "structure_is_by_analogy": true}, {"formula": "CoGe", "space_group": "Pnma", "share_of_atoms": 0.357, "formation_energy_eV_per_atom": -0.104, "structure_is_by_analogy": true}, {"formula": "RhZn3", "space_group": "I4/mmm", "share_of_atoms": 0.143, "formation_energy_eV_per_atom": -0.386, "structure_is_from": "Alexandria"}, {"formula": "Co", "share_of_atoms": 0.071}], "energy_above_that_mixture_meV_per_atom": 74}, "notes_on_the_results": {"notes": ["The formation energy is relative to ferromagnetic fcc Co (lower in r²SCAN than its usual form), fcc Rh, hcp Zn and diamond Ge.", "Its electrons could fill whole bands, but these overlap the next by at least 1.64 eV."]}, "run_times": {"relaxation_and_ground_state": ["The learned potential PET-OMat, first guess at the structure, which DFT may not use (4 atoms): 7 s on 4 vCPUs (AMD EPYC).", "r²SCAN single point, 8 runs: from 5 s (4 atoms, 9×9×9 k-mesh, light settings) to 42 s (8 atoms, 864 k-points, spin-polarised) on 4 vCPUs (AMD EPYC), summing to 2.4 min.", "r²SCAN relaxation (4 atoms, 9×9×9 k-mesh, spin-polarised, 4 steps): 14 s on 4 vCPUs (AMD EPYC).", "r²SCAN relaxation (4 atoms, 16×16×16 k-mesh, spin-polarised, 4 steps): 12 s on 16 vCPUs (AMD EPYC).", "r²SCAN single point with band energies (8 atoms, 864 k-points, bands at 207 k-points, spin-polarised): 22 s on 16 vCPUs (AMD EPYC).", "Together these used 20 vCPU-minutes."]}}